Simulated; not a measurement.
{"formula": "Mg2Bi", "space_group": "I4/mmm", "property": "electric field gradients and quadrupole couplings", "method": {"name": "r²SCAN", "program": "dft", "known_error": "In our tests on 74 crystals, 83 quadrupole couplings of various elements lay typically 10% from the measured ones, and within 25% four times in five, though small ones can be far off."}, "notes": ["The gradients are for atoms at rest. Vzz is the tensor's principal value of largest size. A coupling is the size of eQVzz/h, for the isotope's tabulated quadrupole moment Q (Stone, IAEA, INDC(NDS)-0833, 2021, and for Bi arXiv:2503.19488). A site's number counts its element's sites in the structure's order. The gradients are calculated with harder PAW data than usual, which can change the gradients at elements other than Bi by about a tenth.", "Spin–orbit coupling is left out, which can move the gradients at and beside Bi. In our tests it moved some heavy elements' by next to nothing, and Bi's in Bi₂Se₃ by over half."], "caution": "Some of these results are doubtful; see the notes after them.", "structure": {"cell": {"a": 4.49, "c": 14.91}, "sites": [["Mg", "4c", 0, 0.5, 0], ["Mg", "4e", 0, 0, 0.1556], ["Bi", "4e", 0, 0, 0.3558]], "relaxed_in": "r²SCAN", "starting_structure": "a guess, made by putting other elements into another crystal's structure, and relaxing or resizing it with learned potentials"}, "values": {"sites": {"Mg1": {"Vzz_1e21_V_per_m2": -0.5, "asymmetry": 0.01, "isotope": "25Mg", "quadrupole_coupling_size_MHz": 2.42, "highest_NQR_line_MHz": 0.727}, "Mg2": {"Vzz_1e21_V_per_m2": -0.87, "asymmetry": 0.0, "isotope": "25Mg", "quadrupole_coupling_size_MHz": 4.18, "highest_NQR_line_MHz": 1.25}, "Bi": {"Vzz_1e21_V_per_m2": -10.8, "asymmetry": 0.0, "Vzz_axis": "along c (towards a neighbouring Mg)", "isotope": "209Bi", "quadrupole_coupling_size_MHz": 110, "highest_NQR_line_MHz": 18.3}}}, "ground_state": {"method": "r²SCAN", "program": "dft", "energy_above_hull_meV_per_atom": 53, "magnetic_order": "none"}, "notes_on_the_results": {"notes": ["By Löwdin's projections, Bi's p orbital along the axis of Vzz holds 1.60 electrons, and the two across it 1.57 each on average. These counts move charge from anions to cations, so they compare only between sites with like neighbours, and to about 0.03 electron. In our tests an imbalance of under 0.2 electron followed the gradient poorly.", "At Mg1 and Mg2, a coarser mesh of k-points may change the gradient by up to a quarter, or by 0.04 × 10²¹ V/m² where it is small."]}, "run_times": {"this_property": ["r²SCAN single point with electric field gradients (6 atoms, 2,700 k-points, 800 eV cutoff): 16 s on 16 vCPUs (AMD EPYC).", "r²SCAN single point with electric field gradients (6 atoms, 1,200 k-points, 800 eV cutoff): 27 s on 4 vCPUs (AMD EPYC).", "r²SCAN single point (6 atoms, 576 k-points): 8 s on 4 vCPUs (AMD EPYC).", "Together these used 6.6 vCPU-minutes."]}}